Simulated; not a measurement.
{"formula": "Ca5Si7", "space_group": "P-62m", "property": "orbital make-up of the electronic states", "method": {"name": "r²SCAN, with Löwdin's projections of the states", "program": "our DFT code", "known_error": "In our tests on 61 crystals, our DFT code and VASP agreed within 0.05 eV on a centre and 1 point on a share nine times in ten, but another choice of orbitals often changes a share by 10 to 60% of itself, and typically moves a centre by 0.1 eV, or by 0.3 for an early metal's d and 0.7 for a metal's p."}, "notes": ["Our DFT code projects the states on free atoms' orbitals, made orthogonal by Löwdin's method, and our own script averages over energy, so counts and shares are approximate.", "A shell's centre is the mean energy of the middle 80% of its filled states, over all its element's atoms, and its marks are the means around their 10% and 90% points. Its count includes its share of the bonds, so a formally empty shell has one too.", "Energies are from the Fermi level, and states are counted down to −17 eV. A shell may have gaps between its marks, so its centre is a mean and needn't be a level. Weight in a distant band can pull a mark far out, and the centre too.", "Densities of states are of both spins, and are converged to about 5%, except beside narrow peaks and in dips. Those at the Fermi level are averaged over about 0.1 eV, so beside a steep edge they take in its tail.", "The rest of the states lies in shells that aren't named, such as most elements' outer s, or in no orbital, as between the atoms. Most metals' empty p shells aren't projected on, so their neighbours' counts and shares take in part of that weight.", "The empty d shell of Ca is projected on for the shares, and not for the counts.", "The d shell of Ca is wide enough to take in part of the neighbours' states, so its weight at the Fermi level can be too high."], "values": {"filled_shells": {"Si 3p": {"electrons_per_atom": 3.4, "centre_eV": -3.25, "lower_mark_eV": -7.6, "upper_mark_eV": -0.9}}, "states_at_the_fermi_level_per_eV_per_atom": 0.25, "mean_states_per_eV_per_atom_in_ranges_from_the_fermi_level": {"−1.5 to 0 eV": 0.35, "−0.3 to 0 eV": 0.29, "0 to 0.3 eV": 0.33, "0 to 1.5 eV": 0.36}, "shares_at_the_fermi_level_percent": {"Ca 3d": 44, "Si 3p": 37, "the rest": 20}, "states_at_the_fermi_level_per_eV_per_atom_of_its_element": {"Ca 3d": 0.26, "Si 3p": 0.16}}, "structure": {"cell": {"a": 8.84, "c": 3.973}, "sites": [["Ca", "2c", "1/3", "2/3", 0], ["Ca", "3g", 0.2536, 0, 0.5], ["Si", "1a", 0, 0, 0], ["Si", "3f", 0.7312, 0, 0], ["Si", "3g", 0.5824, 0, 0.5]], "relaxed_in": "r²SCAN", "starting_structure": "a calculated one, made by putting other elements into a structure from the Materials Project or the Crystallography Open Database and relaxing it with the learned potential PET-OMat"}, "ground_state": {"method": "r²SCAN", "program": "our DFT code", "energy_above_hull_meV_per_atom": 27, "magnetic_order": "none"}, "notes_on_the_results": {"notes": ["Within 1.5 eV of the Fermi level the density of states, per eV and atom and averaged over about 0.1 eV, is highest (0.56) at +1.20 eV. It stays above half of that from +0.93 to +1.43 eV. Within 1.5 eV of the Fermi level it is lowest (0.19) at the lower end of that range."]}, "run_times": {"this_property": ["Our DFT code, r²SCAN single point with density of states, 2 runs (12 atoms, 225 k-points, 1,377-point k-mesh for the density of states): 22 to 24 s each on 16 vCPUs (AMD EPYC).", "Of these, the runs added for the analysis of the shells (methods run: r²SCAN) used 6.4 vCPU-minutes.", "Of these, the runs added for the analysis of the Fermi level (methods run: r²SCAN) used 5.9 vCPU-minutes.", "A calculation may also rest on runs that weren't added for it."]}}